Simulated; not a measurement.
{"material": "amorphous SiO₂/largely crystalline HfO₂ with an oxide layer of 75% Ta and 25% Sn", "family": "dipole layers between amorphous silica and largely crystalline hafnia", "design": {"dopant": "Ta", "codopant": "Sn", "share": 25}, "added_cations_1e14_per_cm2": {"Sn": 1.81, "Ta": 5.44}, "method": "Learned potentials made this structure. NEP89 quenched the two films, and PET-MAD relaxed them, and then, with every mass set to 25 u, melted the middle of the stack at 5000 K, held it at 3200 K for 4.5 ps, cooled it to 1400 K in 9 ps and then to 100 K, and relaxed it. r²SCAN at 500 eV (PAW, Γ point, dipole correction) then relaxed it for up to 12 steps, towards 0.12 eV/Å. Atoms tagged 0 stayed where the potentials put them, and those tagged 2 moved as one body. The undoped stacks' and crystalline oxides' values were calculated beforehand in the DFT code, with the same PAW files. A threshold shift is the vacuum step of a blank, which is the same stack with a layer of HfO₂, less this stack's.", "check_against_measurements": "This method missed its check: for six elements, differences between mean shifts were 0.32 V off, where 0.25 was allowed and predicting no change gives 0.44. That supports a large change's direction, and not its size. The other quantities are unchecked. No measured shift was compared for Sn.", "limits": "There is no silicon channel, gate metal or fixed charge, and the layer was put at the interface by hand. The potentials have no explicit long-range electrostatics. PET-MAD's energies favour large dipoles more than r²SCAN's do, so it probably exaggerates differences between layers. The slab's free faces can set its gap. The melt's height is fixed by an assumed volume for each oxide, which the added thickness mostly repeats.", "note": "This is one small glass. Its step scatters from glass to glass by 0.6 to 1.2 V, depending on the layer, so only the mean of many is a prediction. A state's shares are as the DFT code divides it among the atoms, and another division would give other shares.", "zero_of_the_shifts": "The blank only adds HfO₂ to HfO₂, which should shift nothing, yet its vacuum step lies 0.26 ± 0.05 V from that of the stack with no layer, for an unknown cause. So the zero of these shifts is unsure by about that much, and those from the blank were mostly more negative than the measured ones. This layer's mean shift is negative from the blank and positive from the stack with no layer, so the calculation doesn't show which way it moves a threshold.", "threshold_shift_of_all_cells_V": {"mean": -0.155, "standard_error": 0.073, "cells": 118, "mean_from_the_stack_with_no_layer": 0.145}, "r2SCAN": {"vacuum_step_hafnia_less_silica_eV": -0.296, "slab_gap_eV": 0.293, "highest_filled_state_shares": {"O": 0.95, "Si": 0.0, "Hf": 0.05, "Sn": 0.0, "Ta": 0.0}, "lowest_empty_state_shares": {"O": 0.53, "Si": 0.03, "Hf": 0.01, "Sn": 0.4, "Ta": 0.03}, "threshold_shift_V": -2.089, "largest_force_left_eV_per_angstrom": 2.528, "dopants": {"Sn": {"effective_coordination_number": 4.24, "oxygen_bond_angstrom": 2.042, "share_of_its_oxygens_on_Si": 0.22, "share_of_its_oxygens_on_Hf": 0.44}, "Ta": {"effective_coordination_number": 4.77, "oxygen_bond_angstrom": 1.924, "share_of_its_oxygens_on_Si": 0.27, "share_of_its_oxygens_on_Hf": 0.54}}, "Si_O_Si_bridges": 43, "oxygens_on_one_Si": 10, "O_O_bonds": 0}, "structure_from_the_learned_potentials": {"cell_angstrom": [10.5, 10.5, 29.0], "elements": "O Si Si Si O O O Si O O O Si Si O Si O Si Si Si O Si O O Si O O O Si Si O O O O O Si O O Si O O Si O O O O Si O O Si O O O O Si O Si O O O Si Si O O Si O O O O O O O O Hf O O Hf O O O O Hf O O Hf Hf O Hf O O O Hf O Hf O O O O O Hf O Hf O O O Hf O O Hf O O Hf Hf O O Hf O O O O Hf Hf O O O O Hf O Hf O O Hf O O O Hf O O O Hf O Hf O O Hf O O O O O Sn O Sn Ta Ta O Ta O O Ta O O O O Ta O O O Ta O O O", "tags": "111000111110010001101110010110011100010110000011001010110000011100100001212122111212211222111112212121112212111121222211221111222212112222221121111111111111111111111111111", "positions_angstrom": [[3.375, 3.85, 12.31], [3.611, 4.681, 10.981], [6.405, 7.38, 9.054], [1.159, 3.825, 5.828], [6.919, 7.622, 5.843], [6.469, 1.469, 6.065], [10.196, 4.279, 9.806], [10.481, 3.763, 11.317], [0.286, 0.688, 12.993], [7.71, 9.837, 10.718], [2.768, 8.266, 10.196], [8.874, 3.632, 6.153], [10.361, 4.846, 8.328], [7.244, 2.051, 13.217], [3.841, 4.795, 5.631], [1.033, 4.197, 7.414], [7.846, 0.888, 6.742], [8.07, 0.656, 9.905], [4.036, 9.246, 9.926], [4.77, 3.497, 5.232], [6.378, 5.753, 11.552], [9.69, 0.883, 9.844], [0.899, 7.371, 12.02], [8.081, 8.376, 6.727], [1.217, 0.791, 8.064], [9.204, 3.011, 11.907], [1.856, 8.238, 7.245], [3.989, 0.235, 12.682], [0.43, 0.031, 9.26], [8.982, 2.022, 6.446], [10.392, 9.069, 8.697], [6.933, 4.26, 11.733], [5.367, 8.368, 9.766], [6.465, 6.565, 12.955], [2.26, 1.358, 6.962], [3.602, 4.779, 7.23], [3.718, 9.927, 8.455], [1.272, 1.132, 11.797], [2.317, 4.683, 5.039], [1.09, 2.602, 11.168], [7.628, 2.819, 11.859], [7.567, 8.204, 8.286], [1.594, 2.268, 5.813], [10.159, 4.002, 5.201], [4.715, 6.122, 5.31], [6.066, 3.047, 6.116], [2.382, 5.677, 10.608], [7.291, 1.926, 10.553], [0.318, 7.854, 7.721], [0.245, 6.421, 8.494], [1.385, 0.028, 10.592], [8.157, 9.908, 6.186], [3.485, 9.552, 13.626], [4.162, 3.597, 8.173], [2.752, 1.268, 12.472], [2.309, 7.162, 11.282], [7.372, 3.883, 5.591], [3.384, 2.216, 7.774], [7.768, 0.681, 8.328], [3.17, 9.232, 7.078], [5.41, 7.195, 6.32], [3.924, 3.721, 9.727], [7.105, 6.522, 10.269], [3.278, 7.986, 13.927], [5.585, 6.609, 7.835], [2.811, 0.039, 6.185], [4.369, 10.239, 11.179], [9.612, 7.793, 6.6], [8.996, 4.578, 7.476], [4.389, 8.449, 6.388], [5.712, 3.369, 7.687], [4.46, 7.489, 14.877], [4.299, 0.07, 23.532], [1.739, 0.054, 18.194], [5.772, 0.071, 22.147], [3.019, 0.068, 19.685], [3.007, 8.827, 23.904], [8.292, 7.069, 21.953], [6.189, 3.381, 18.181], [7.589, 8.813, 20.358], [0.434, 1.722, 18.747], [8.295, 3.57, 21.954], [9.81, 10.304, 18.689], [4.3, 3.57, 23.535], [6.884, 5.323, 22.439], [4.162, 8.829, 18.706], [8.674, 6.862, 16.339], [5.767, 7.071, 22.145], [0.2, 1.82, 23.955], [0.2, 8.821, 23.958], [0.795, 3.703, 16.056], [9.537, 1.885, 20.199], [8.185, 3.439, 19.81], [9.632, 6.675, 14.459], [1.697, 5.688, 20.245], [3.046, 0.071, 21.947], [5.447, 8.819, 23.96], [1.995, 8.874, 20.355], [9.551, 3.57, 23.536], [4.286, 5.733, 19.391], [1.633, 5.324, 22.433], [1.819, 1.62, 20.246], [4.879, 5.665, 11.019], [6.768, 7.731, 16.133], [1.637, 1.822, 22.432], [0.516, 7.073, 22.142], [6.416, 7.255, 18.711], [6.887, 1.82, 22.44], [6.837, 10.5, 18.296], [7.012, 1.834, 20.342], [3.537, 2.924, 14.05], [8.122, 6.891, 19.802], [5.771, 3.571, 22.148], [6.917, 5.191, 20.272], [1.636, 8.823, 22.431], [0.52, 0.072, 22.142], [0.198, 5.322, 23.958], [5.445, 5.322, 23.961], [5.15, 5.626, 16.718], [0.428, 5.57, 18.696], [9.549, 7.071, 23.535], [8.298, 0.064, 21.955], [0.384, 1.723, 16.697], [9.58, 3.165, 15.155], [0.326, 4.88, 12.398], [8.169, 0.192, 19.813], [3.044, 3.573, 21.951], [9.554, 0.068, 23.534], [8.258, 5.323, 23.909], [8.26, 1.823, 23.91], [0.424, 9.01, 17.563], [3.004, 5.326, 23.904], [4.36, 1.185, 18.666], [4.842, 4.555, 14.342], [6.885, 8.821, 22.438], [3.04, 7.08, 21.949], [0.519, 3.573, 22.143], [3.008, 1.823, 23.904], [4.296, 7.072, 23.533], [5.448, 1.82, 23.961], [2.942, 7.199, 19.688], [4.84, 1.294, 13.615], [8.258, 8.82, 23.911], [8.149, 3.738, 16.416], [7.775, 5.402, 17.794], [8.713, 0.46, 14.932], [3.405, 7.207, 12.501], [1.832, 7.639, 14.524], [5.63, 0.086, 16.096], [8.113, 8.686, 12.361], [7.495, 5.341, 15.253], [5.872, 8.913, 17.558], [0.715, 6.266, 13.694], [5.355, 1.775, 17.226], [1.607, 7.282, 18.115], [0.122, 0.926, 14.954], [8.99, 2.905, 18.035], [9.464, 8.612, 16.338], [5.746, 6.059, 14.844], [0.894, 9.963, 15.663], [6.672, 9.727, 13.463], [1.69, 4.968, 14.755], [1.698, 2.326, 14.665], [5.793, 5.333, 18.405], [10.097, 5.286, 16.719], [4.113, 2.533, 16.123], [9.464, 5.147, 19.966], [6.881, 0.723, 14.523], [6.877, 2.283, 15.916], [1.162, 3.728, 18.116], [9.565, 7.334, 18.476]]}, "structure_after_r2SCAN": {"cell_angstrom": [10.5, 10.5, 29.0], "elements": "O Si Si Si O O O Si O O O Si Si O Si O Si Si Si O Si O O Si O O O Si Si O O O O O Si O O Si O O Si O O O O Si O O Si O O O O Si O Si O O O Si Si O O Si O O O O O O O O Hf O O Hf O O O O Hf O O Hf Hf O Hf O O O Hf O Hf O O O O O Hf O Hf O O O Hf O O Hf O O Hf Hf O O Hf O O O O Hf Hf O O O O Hf O Hf O O Hf O O O Hf O O O Hf O Hf O O Hf O O O O O Sn O Sn Ta Ta O Ta O O Ta O O O O Ta O O O Ta O O O", "tags": "111000111110010001101110010110011100010110000011001010110000011100100001212122111212211222111112212121112212111121222211221111222212112222221121111111111111111111111111111", "positions_angstrom": [[3.455, 3.894, 12.282], [3.639, 4.709, 10.951], [6.418, 7.359, 9.01], [1.159, 3.825, 5.828], [6.919, 7.622, 5.843], [6.469, 1.469, 6.065], [10.151, 4.262, 9.776], [10.395, 3.832, 11.298], [0.269, 0.847, 12.921], [7.925, 9.618, 10.772], [2.822, 8.255, 10.126], [8.874, 3.632, 6.153], [10.361, 4.846, 8.328], [7.191, 2.154, 13.212], [3.841, 4.795, 5.631], [1.033, 4.197, 7.414], [7.846, 0.888, 6.742], [8.107, 0.536, 9.919], [4.085, 9.238, 9.885], [4.77, 3.497, 5.232], [6.413, 5.753, 11.399], [9.696, 0.84, 9.858], [0.804, 7.492, 11.73], [8.081, 8.376, 6.727], [1.217, 0.791, 8.064], [9.158, 2.984, 11.832], [1.856, 8.238, 7.245], [3.994, 0.273, 12.586], [0.457, 0.023, 9.261], [8.982, 2.022, 6.446], [10.392, 9.069, 8.697], [6.89, 4.242, 11.643], [5.441, 8.371, 9.79], [6.596, 6.818, 12.628], [2.26, 1.358, 6.962], [3.602, 4.779, 7.23], [3.718, 9.927, 8.455], [1.298, 1.254, 11.754], [2.317, 4.683, 5.039], [1.104, 2.765, 11.225], [7.585, 2.792, 11.811], [7.567, 8.204, 8.286], [1.594, 2.268, 5.813], [10.159, 4.002, 5.201], [4.715, 6.122, 5.31], [6.066, 3.047, 6.116], [2.363, 5.65, 10.563], [7.249, 1.721, 10.64], [0.318, 7.854, 7.721], [0.245, 6.421, 8.494], [1.431, 0.119, 10.582], [8.157, 9.908, 6.186], [3.442, 9.592, 13.484], [4.162, 3.597, 8.173], [2.792, 1.35, 12.417], [2.28, 7.158, 11.156], [7.372, 3.883, 5.591], [3.384, 2.216, 7.774], [7.768, 0.681, 8.328], [3.17, 9.232, 7.078], [5.41, 7.195, 6.32], [3.99, 3.723, 9.735], [7.161, 6.408, 10.094], [3.068, 8.075, 13.819], [5.585, 6.609, 7.835], [2.811, 0.039, 6.185], [4.414, 10.271, 11.103], [9.612, 7.793, 6.6], [8.996, 4.578, 7.476], [4.389, 8.449, 6.388], [5.712, 3.369, 7.687], [4.187, 7.528, 14.816], [4.27, 0.3, 23.383], [1.679, 0.251, 18.054], [5.742, 0.302, 21.998], [2.938, 0.288, 19.583], [2.978, 9.058, 23.755], [8.263, 7.3, 21.804], [6.093, 3.582, 18.05], [7.571, 9.052, 20.173], [0.434, 1.939, 18.519], [8.266, 3.801, 21.805], [9.719, 10.587, 18.426], [4.27, 3.801, 23.386], [6.854, 5.554, 22.29], [4.083, 9.018, 18.598], [8.485, 7.092, 16.244], [5.738, 7.302, 21.996], [0.171, 2.051, 23.806], [0.171, 9.052, 23.808], [0.709, 3.997, 15.8], [9.561, 2.113, 20.029], [8.259, 3.643, 19.7], [9.155, 7.373, 13.83], [1.603, 5.928, 20.042], [3.017, 0.302, 21.797], [5.418, 9.05, 23.811], [1.926, 9.085, 20.205], [9.522, 3.801, 23.386], [4.237, 5.928, 19.375], [1.604, 5.556, 22.284], [1.797, 1.881, 20.052], [4.88, 5.744, 10.998], [6.574, 7.929, 16.077], [1.608, 2.053, 22.283], [0.486, 7.304, 21.993], [6.338, 7.44, 18.623], [6.858, 2.051, 22.291], [6.776, 10.745, 18.166], [7.019, 2.078, 20.159], [3.565, 2.878, 13.968], [8.096, 7.141, 19.688], [5.742, 3.802, 21.999], [6.902, 5.388, 20.124], [1.606, 9.054, 22.281], [0.491, 0.303, 21.992], [0.169, 5.553, 23.808], [5.416, 5.552, 23.812], [4.959, 5.754, 16.723], [0.378, 5.838, 18.487], [9.52, 7.302, 23.386], [8.268, 0.295, 21.805], [0.451, 2.032, 16.505], [9.489, 3.342, 14.971], [-0.024, 5.113, 12.27], [8.162, 0.432, 19.679], [3.015, 3.804, 21.802], [9.525, 0.299, 23.385], [8.229, 5.554, 23.759], [8.231, 2.054, 23.76], [0.368, 9.222, 17.376], [2.975, 5.557, 23.755], [4.331, 1.351, 18.599], [4.767, 4.624, 14.308], [6.856, 9.052, 22.289], [3.011, 7.311, 21.8], [0.49, 3.804, 21.993], [2.979, 2.054, 23.754], [4.267, 7.303, 23.384], [5.419, 2.051, 23.812], [2.85, 7.438, 19.583], [4.892, 1.265, 13.527], [8.229, 9.051, 23.762], [8.086, 3.946, 16.263], [7.648, 5.606, 17.615], [8.719, 0.607, 14.922], [3.23, 7.179, 12.473], [1.543, 7.931, 14.281], [5.593, 0.197, 15.994], [7.781, 8.434, 12.418], [7.362, 5.595, 15.077], [5.787, 9.129, 17.534], [0.386, 6.628, 13.41], [5.354, 1.907, 17.181], [1.539, 7.526, 17.94], [0.104, 1.132, 14.846], [8.98, 3.18, 17.854], [9.434, 8.731, 16.11], [5.478, 6.126, 15.074], [0.849, 10.164, 15.564], [6.761, 9.72, 13.498], [1.36, 5.374, 14.424], [1.693, 2.628, 14.49], [5.75, 5.484, 18.46], [9.898, 5.567, 16.362], [4.133, 2.589, 15.997], [9.42, 5.416, 19.766], [6.897, 0.824, 14.526], [6.887, 2.366, 15.864], [1.114, 4.082, 17.825], [9.451, 7.579, 18.28]]}, "run_times": ["melt and quench of 2 cells with the learned potential PET-MAD, 64 runs (171 atoms): 2,475 to 5,397 s each on 4 vCPUs (AMD EPYC, Intel Xeon).", "r²SCAN relaxation, 128 runs (171 atoms): 139 to 2,448 s each on 16 vCPUs (AMD EPYC, Intel Xeon).", "HSE06 single point, 4 runs (171 atoms): 484 to 1,053 s each on 16 vCPUs (AMD EPYC, Intel Xeon)."]}